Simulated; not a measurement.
{"formula": "NbMn2P12", "space_group": "C2/c", "property": "refractive index and optical absorption", "method": {"name": "r²SCAN by independent particles, moved to HSE06's gap, without excitons, local fields, phonons or spin–orbit coupling", "program": "dft", "known_error": "We have no test on magnets, and in our tests on 54 other crystals with direct gaps over 1.2 eV, it missed the refractive index measured below the gap by 3% on average."}, "notes": ["The onsets share the error of HSE06's gap. In our one test on a magnet of a 4d or 5d metal HSE06's gap was about 2 eV wider than the measured one, and in 44 magnetic insulators of 3d metals it missed by 0.7 eV on average.", "Coordinates of k are in the reciprocal axes of the conventional cell.", "The remaining notes are on the crystal's structure and ground state.", "r²SCAN can choose the wrong magnetic order, or give one to a crystal that really has none."], "caution": "Some of these results are doubtful; see the notes after them.", "values": {"refractive_index_at_long_wavelengths": 4.05, "electronic_permittivity": 16.4, "refractive_index_at_589_nm": 4.28, "refractive_index_at_589_nm_by_polarisation": {"at 8° from c": 4.22, "along b": 4.29, "nearly perpendicular to the bc plane": 4.34}, "birefringence_at_long_wavelengths": 0.097, "birefringence_at_589_nm": 0.122, "abbe_number": null, "onset_of_direct_absorption_at_1_per_μm_eV": 1.25, "onset_above_band_gap_eV": 0.29, "onset_of_direct_absorption_at_10_per_μm_eV": 1.6, "direct_absorption_at_589_nm_per_μm": 13, "efficiency_of_an_ideal_solar_cell_0.5_μm_thick_by_direct_absorption_percent": 23.9}, "structure": {"cell": {"a": 16.126, "b": 5.79, "c": 10.662, "beta": 115.74}, "sites": [["Nb", "4e", 0, 0.1965, 0.25], ["Mn", "8f", 0.1816, 0.3106, 0.0469], ["P", "8f", 0.0333, 0.4484, 0.9297], ["P", "8f", 0.0637, 0.1481, 0.6664], ["P", "8f", 0.1188, 0.0492, 0.5083], ["P", "8f", 0.1572, 0.3276, 0.2434], ["P", "8f", 0.1788, 0.3254, 0.8381], ["P", "8f", 0.2264, 0.3219, 0.5739]], "relaxed_in": "r²SCAN", "starting_structure": "a calculated one from the Materials Project"}, "ground_state": {"method": "r²SCAN", "program": "dft", "energy_above_hull_meV_per_atom": 0, "magnetic_order": "antiferromagnetic"}, "notes_on_the_results": {"notes": ["Every transition is moved up by 0.77 eV, which makes the least direct gap 1.15 eV, as in HSE06. The band gap in HSE06 is 0.96 eV, and without phonons nothing is absorbed between the two.", "The transition across r²SCAN's least direct gap, at a point near k = (0, 0.31, 0), is weak: its Kane energy 2|p|²/m is 0.02 eV, as a mean over polarisations. The first transition at that point whose mean Kane energy is 1 eV or more lies 2.10 eV higher.", "The polarisations' onsets lie close together: their spread, from where one reaches 1 per μm to where all do, is 0.03 eV.", "Up to 8 eV, the mean ε₂, smoothed, has peaks of 7.8 at 1.8 eV and 23 at 5.1 eV.", "Light of 589 nm lies above the direct gap, so the index there is the real part of a complex one, which we haven't tested and which can change fast with the wavelength. The mean index rises by 0.4856 from 656 to 486 nm, for an Abbe number of 6.8, which doesn't count, since the crystal absorbs at or near those wavelengths.", "Sunlight (AM1.5G) offers 50.5 mA/cm² above the band gap of 0.96 eV, of which a film 500 nm thick on a mirror, with no reflection at its front, absorbs 39.1 by direct transitions. With only the radiative loss of a perfect absorber with that gap, a film's efficiency would be 23.9%. That is as uncertain as the absorption near the edge.", "The shift exceeds the gap that it corrects, so the strength of the absorption near the edge is uncertain. Where that absorption is strong, the index is uncertain too, even at long wavelengths. In a magnet one shift for all transitions is crude, and those within an ion's own shell, which colour many such crystals, are missing.", "HSE06's run for the gap ends with other moments than the ground state's: the moment on one Mn goes from 0.08 to 0.80 μB.", "HSE06 can hold up moments and open a false gap in a compound of a 4d or 5d metal that is really a metal, as many ruthenates and molybdates are.", "The remaining notes are on the crystal's structure and ground state.", "Calculated moments can open a gap as narrow as this crystal's in one that is really a metal, as r²SCAN's do in TaSe₂, though a real gap may also be wider."]}, "run_times": {"this_property": ["HSE06 single point with band energies (30 atoms, 24 k-points, bands at 7 k-points, spin-polarised): 4.8 min on 16 vCPUs (AMD EPYC).", "HSE06 single point (30 atoms, 24 k-points, spin-polarised): 26 min on 16 vCPUs (AMD EPYC).", "r²SCAN single point with independent-particle optics, 2 runs (30 atoms, 108 k-points, spin-polarised): 2.0 min (1 k-point for the optics, 65 empty bands) and 38 min (124 empty bands) on 16 vCPUs (AMD EPYC).", "Together these used 19 vCPU-hours."]}}